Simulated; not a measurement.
{"formula": "BaMn2O4(O2)2", "space_group": "Fddd", "property": "electric field gradients and quadrupole couplings", "method": {"name": "r²SCAN", "program": "dft", "known_error": "In our tests on 74 crystals, none a known magnet or with a U, 83 quadrupole couplings lay typically 10% from the measured ones, but small ones can be far off, and in four salts with nearly degenerate d orbitals Fe's Mössbauer splittings were mostly 1.6 to 3 times too large."}, "notes": ["The gradients are for atoms at rest. Vzz is the tensor's principal value of largest size. A coupling is the size of eQVzz/h, for the isotope's tabulated quadrupole moment Q (Stone, IAEA, INDC(NDS)-0833, 2021). A site's number counts its element's sites in the structure's order.", "The remaining notes are on the crystal's structure and ground state.", "r²SCAN can choose the wrong magnetic order, or give one to a crystal that really has none."], "caution": "Some of these results are doubtful; see the notes after them.", "structure": {"origin_choice": 2, "cell": {"a": 5.327, "b": 14.167, "c": 15.655}, "sites": [["Ba", "8a", 0.125, 0.125, 0.125], ["Mn", "16f", 0.125, 0.379, 0.125], ["O", "32h", 0.0021, 0.1215, 0.4916], ["O", "32h", 0.1189, 0.0387, 0.8998]], "relaxed_in": "r²SCAN", "starting_structure": "a calculated one from the Open Quantum Materials Database"}, "values": {"sites": {"Ba": {"Vzz_1e21_V_per_m2": 17.3, "asymmetry": 0.97, "isotope": "137Ba", "quadrupole_coupling_size_MHz": 98.9, "highest_NQR_line_MHz": 56.7}, "Mn": {"Vzz_1e21_V_per_m2": 9.42, "asymmetry": 0.17, "Vzz_axis": "towards a neighbouring O", "isotope": "55Mn", "quadrupole_coupling_size_MHz": 75.2, "highest_NQR_line_MHz": 22.4}, "O1": {"Vzz_1e21_V_per_m2": 22.5, "asymmetry": 0.5, "isotope": "17O", "quadrupole_coupling_size_MHz": 13.9, "highest_NQR_line_MHz": 3.99}, "O2": {"Vzz_1e21_V_per_m2": -3.89, "asymmetry": 0.66, "isotope": "17O", "quadrupole_coupling_size_MHz": 2.41, "highest_NQR_line_MHz": 0.674}}}, "ground_state": {"method": "r²SCAN", "program": "dft", "energy_above_hull_meV_per_atom": 161, "magnetic_order": "antiferromagnetic"}, "notes_on_the_results": {"notes": ["By Löwdin's projections, Mn's d orbitals hold 5.09 electrons, and dxy + dx²−y² − (dxz + dyz)/2 − dz² is +0.07, with z along the axis of Vzz. These counts move charge from anions to cations, so they compare only between sites with like neighbours, and to about 0.03 electron. A positive imbalance makes Vzz more positive, but uneven p orbitals, which aren't counted, often outweigh it.", "The gradients are those of the magnetic state, whose order, uneven filling of the orbitals or slight distortion can give a site a gradient or an asymmetry that the structure's symmetry forbids. Where it makes a site's atoms differ, the largest is given. Vzz runs from +21.4 to +22.5 at O1 and from −3.89 to −3.50 at O2. An NQR line leaves out the hyperfine field of that order, which would split it.", "Where the asymmetry is near 1, Vzz's sign and axis say little.", "The remaining notes are on the crystal's structure and ground state.", "Another structure of this formula, one from the Materials Project in space group Fddd too but with its atoms arranged differently, lies 34 meV per atom below the crystal.", "In its magnetic order, a distortion strains the crystal by up to 0.2% and shifts atoms by up to 0.07 Å, which is averaged out in the structure that is given.", "Without a U, the gap in r²SCAN of a compound with moments on an open d shell can be several times too narrow."]}, "run_times": {"this_property": ["r²SCAN single point with electric field gradients (44 atoms, 72 k-points, spin-polarised): 48 s on 16 vCPUs (AMD EPYC).", "r²SCAN single point (44 atoms, 72 k-points, spin-polarised): 68 s on 16 vCPUs (AMD EPYC).", "Together these used 31 vCPU-minutes."]}}